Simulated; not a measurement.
{"formula": "NbAuB", "space_group": "Cmcm", "property": "optical response and colour of a metal", "method": {"name": "r²SCAN", "program": "dft", "known_error": "In our tests on 21 metals, its reflectance near 633 nm missed the measured one by 4 percentage points in the median, but by 19 to 28 in copper, TiN and AuAl₂, and in an earlier test by 38 in VN."}, "notes": ["The spectrum is that of independent particles, without local fields or spin–orbit coupling. The free electrons' damping isn't calculated, but taken as 0.1 eV. The transitions between bands are smeared by 0.1 eV, and their lifetimes, which would smooth peaks and dips, are left out.", "A reflectance is a flat surface's at normal incidence, and the colour is that of its mirror reflection in daylight. They and ε are means over polarisations. The film is free-standing and has that mean ε, and the sunlight is AM1.5G. The sphere is far smaller than the wavelength, and a value for a range is a mean over photon energy.", "r²SCAN puts the filled d bands of Au too high, so any transitions from them begin too low, in a true metal by some tenths of an eV.", "The lowest plasmon is taken as the first energy at which ε₁ rises through zero with an ε₂ under 2, or under 5 if that zero is sharp. The strongest peak of energy loss can lie far higher. Over 8 eV ε₁ often grazes zero, so the plasmon can be many eV wide, and another zero could have counted. Its energy hasn't been tested against measurement."], "values": {"unscreened_plasma_energy_of_free_electrons_eV": 4.89, "least_unscreened_plasma_energy_over_polarisations_eV": 3.53, "polarisation_of_plasmon_and_onset": "along c", "lowest_plasmon_eV": 17.28, "interband_onset_eV": null, "reflectance_percent": {"450 nm": 45, "550 nm": 51, "633 nm": 52, "650 nm": 53}, "permittivity_at_633_nm": {"ε1": 0.52, "ε2": 19}, "interband_ε2": {"0.5 eV": 56, "0.75 eV": 41, "1 eV": 37, "1.25 eV": 30, "1.5 eV": 25, "2 eV": 18, "3 eV": 16, "5 eV": 8.9}, "colour_CIELAB": {"L*": 76, "a*": 0, "b*": 4, "C*": 4}, "sunlight_absorbed_by_an_opaque_piece_percent": 41, "daylight_through_a_10_nm_film_percent": 25, "width_of_hyperbolic_range_eV": 0.0, "absorption_of_a_small_sphere_in_water_um2_per_um3": {"400 to 700 nm": 14, "700 to 1350 nm": 5.2}, "mean_interband_ε2_from_800_to_2500_nm": 36}, "structure": {"cell": {"a": 3.299, "b": 15.983, "c": 3.061}, "sites": [["Nb", "4c", 0, 0.0811, 0.25], ["Au", "4c", 0, 0.3042, 0.25], ["B", "4c", 0, 0.4757, 0.25]], "relaxed_in": "r²SCAN", "starting_structure": "a calculated one from the Alexandria database"}, "ground_state": {"method": "r²SCAN", "program": "dft", "energy_above_hull_meV_per_atom": 66, "magnetic_order": "none"}, "notes_on_the_results": {"notes": ["The free electrons' plasma energy is 4.89 eV (5.0 along a, 3.5 along b and 5.8 along c). The plasmon is given for light polarised along c, where the crystal conducts best. That polarisation's ε₁ first rises through zero at 2.18 eV, but with an ε₂ of 17 that is too damped to count as a plasmon. The lowest zero that is sharp, or has little loss, is the plasmon at 17.28 eV.", "For light polarised along c, the ε₂ of the transitions between bands is already over 1 at 0.3 eV, the lowest energy that is looked at, so no onset is given. A clear window, in which it stays under 1 just above the plasmon, is looked for only where the plasmon lies under 5 eV.", "At 633 nm, by axis, ε is −0.32 + 18i along a, 3.3 + 21i along b and −1.4 + 17i along c.", "The absorption of a small sphere of it in water has no strong, clear peak between 0.5 and 5 eV, but rises to 52 μm² per μm³ by 5 eV. The sphere's plasmon needs ε₁ near −3.5 and a small ε₂.", "From 4.03 eV to 5.93 eV, ε₁ is negative for one polarisation and positive for another, and that is the widest of several such stretches. But to count as hyperbolic it has to be larger in size than ε₂ in both, and no such range is 0.05 eV wide. Within that stretch it comes nearest at 5.00 eV, where ε is −0.69 + 8.1i along a, 3.6 + 10i along b and −3.1 + 8.5i along c."]}, "run_times": {"this_property": ["r²SCAN single point with independent-particle optics (6 atoms, 720 k-points, 360-point k-mesh for the optics, 72 bands, k·p interpolation between the k-points): 46 s on 4 vCPUs (AMD EPYC)."]}}